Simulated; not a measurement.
{"step": "Si3H8* → SiH3SiH2* + SiH3*", "covered_by": "CO*, 4 in the cell, or 3.0 a nm²", "face": "Mo₃Si(110)", "about": "Part of a network of reactions for the thermal atomic layer deposition of Mo3Si on itself. The slab was cut from the crystal at rev-vdW-DF2's lattice (a = 4.891 Å), and is 6.7 Å thick, with its lowest 44% of atoms held and Si outermost. In rev-vdW-DF2 it had the lowest surface energy of 15 endings of 5 low-index faces that aren't polar, each in its smallest cell, at chemical potentials midway between those of the film's equilibria with its two neighbouring solids. In rev-vdW-DF2's tests of this slab with Cl, CO and an adatom, a finer k-mesh than the energies' moved an energy of adsorption by up to 0.008 eV (0.5%), a wider cell (where the site was the same) by 0.005 eV (0.3%), and more held layers by 0.05 eV (3.1%), where the percentages are of those energies' mean size.", "method": "Plane-wave PAW DFT in our DFT code. rev-vdW-DF2 made the structures and vibrations, from starts that learned potentials proposed, and r²SCAN+rVV10, optB88-vdW and RPBE are single points on those structures. optB88-vdW is close kin to rev-vdW-DF2, so their agreement shows little. RPBE has no dispersion, so it binds large fragments too weakly, to the slab and to each other. A star marks what is adsorbed. Energies are electronic, with no zero-point energy unless they say so. PET-MAD ran with D3 dispersion. The slab is Mo48Si24, with its lowest 32 atoms held, in a cell of 1.35 nm² by 25 Å, with a dipole correction. Its k-mesh is 2×2 shifted for structures and 3×3 shifted for energies, which are extrapolated from a Gaussian smearing of 0.2 eV. Each energy had a search for lower electronic states. rev-vdW-DF2's also tested for a magnet, and the other methods have spin only where it found one. In a bond or a structure the slab's atoms are marked (s) and the layer's (l), and z is from the slab's highest atom under the layer alone. Atoms count as bonded within 1.22 times the sum of their covalent radii plus 0.1 Å, and hollows of different stacking aren't told apart. Wavenumbers are with the slab held still, so by the reduced mass the stretch of a bond to one of its atoms is too low, by up to about half where that atom is much the lighter. The layer is held still too, so the stretch of a heavy atom's bond to one of its light atoms can be several times too low. The layer's copies are spectators, and whatever the equation names is added to them. Every structure has that same count, which stay whole on the slab but are arranged anew, and its energy is taken against the layer alone, as its own search arranged it, which needn't be the lowest way. What is added can squeeze the spectators into the rest of a small cell, which can cost more than on a wide face at this coverage. Only a metal atom that is added, bare or in a complex, may bond to spectators, and not if one of its ligands is their like. Any other bond to one counts as another species, and so as another step. Whether such a layer would form, or last at a process's temperature, isn't tested here. Each reactant and product is at its lowest found, in a cell of its own with the whole layer. But Si3H8* was sought by landing the free molecule, so a lower form may lie behind a barrier. A path may pass through such a form, and the values still count from the given one.", "the_layer_alone_in_rev-vdW-DF2": {"copies_by_their_bonds": {"C to 1 Mo": 4}}, "search": "The learned potential PET-MAD began 18 scans and 40 guesses with the bonds half made, tried tops in 64 further arrangements of the spectators, and refined the lowest. DFT tried 3 of its lowest paths, and a lower one may exist. Moves between sites, of the spectators too, are taken to be faster than the step.", "known_errors": ["Against 15 barriers of small molecules on Ru, Rh, Ir and NiAl, derived from measurements (three are those of functionals that match molecular beams, one of them RPBE), the mean absolute error was 0.41 eV (46% of the mean size) in rev-vdW-DF2, 0.50 (55%) in r²SCAN+rVV10, 0.35 (39%) in optB88-vdW and 0.16 (18%) in RPBE. On average rev-vdW-DF2 put the 7 from the gas 0.56 eV (77%) too low, the 5 splittings on the surface 0.29 eV (31%) too low and the 3 recombinations 0.28 eV (22%) too high. In rev-vdW-DF2, 29 differences between them of over 0.2 eV (0.87 on average) were 58% off, and 86% had the right sign. So rev-vdW-DF2 missed our pass mark (0.2 eV and 25%, with differences under 50% off and 85% right in sign). RPBE met it. Trends between faces are barely tested. No measured case had a halogen, a precursor or a large ligand, or was on Mo or a silicide.", "That check is of clean faces. Among spectators only two values were checked, water's binding among O on Ru and CO's barrier to burning among O on Rh (with 0.44 of a layer, against the measured 0.5), and the mean absolute error was 0.18 eV (20% of the mean size) in rev-vdW-DF2, 0.33 (37%) in r²SCAN+rVV10, 0.18 (21%) in optB88-vdW and 0.27 (30%) in RPBE. These are too few for a pass.", "A lower arrangement may exist. A fragment that is no step's reactant has seldom had such a start.", "Of 161 random states and tops on covered faces, a search twice as long from another seed found one lower by over 0.1 eV for 29 (18%), by 1.12 eV at most, and only a higher one for 25. It found one for 1 of the 2 that had none.", "In 14 random cases with no spin in the narrower cells, VASP's r²SCAN+rVV10 gave the saddles' heights over their two ends within 0.008 eV of this program's on average (1.0% of their mean size), and 0.04 eV at worst."], "outcome": "The top is a saddle that was converged on DFT's forces, with a negative curvature along its mode. DFT relaxations from its two sides gave the structures before and after it. Those could stop at 0.05 eV/Å, so either may be a shelf and no true minimum.", "top_above_the_reactants_eV": {"covered": {"rev-vdW-DF2": 0.47, "r²SCAN+rVV10": 0.46, "optB88-vdW": 0.44, "RPBE": 0.39, "range": "0.08 eV, 18% of their mean size (0.03 eV without RPBE)"}, "clean": {"rev-vdW-DF2": 0.46, "r²SCAN+rVV10": 0.47, "optB88-vdW": 0.43, "RPBE": 0.39}}, "top_above_the_free_molecule_eV": {"covered": {"rev-vdW-DF2": -1.71, "r²SCAN+rVV10": -1.81, "optB88-vdW": -1.55, "RPBE": -0.46, "range": "1.35 eV, 98% of their mean size (0.26 eV without RPBE)", "signs": "agree"}, "clean": {"rev-vdW-DF2": -1.7, "r²SCAN+rVV10": -1.78, "optB88-vdW": -1.52, "RPBE": -0.56}}, "top_above_the_products_eV": {"covered": {"rev-vdW-DF2": 1.52, "r²SCAN+rVV10": 1.73, "optB88-vdW": 1.26, "RPBE": 1.42, "range": "0.47 eV, 32% of their mean size (0.47 eV without RPBE)"}, "clean": {"rev-vdW-DF2": 1.57, "r²SCAN+rVV10": 1.79, "optB88-vdW": 1.32, "RPBE": 1.4}}, "reaction_energy_eV": {"covered": {"rev-vdW-DF2": -1.06, "r²SCAN+rVV10": -1.27, "optB88-vdW": -0.83, "RPBE": -1.02, "range": "0.44 eV, 42% of their mean size (0.44 eV without RPBE)", "signs": "agree"}, "clean": {"rev-vdW-DF2": -1.11, "r²SCAN+rVV10": -1.31, "optB88-vdW": -0.89, "RPBE": -1.0}}, "rise_of_the_top_from_the_clean_face_eV": {"rev-vdW-DF2": -0.01, "r²SCAN+rVV10": -0.02, "optB88-vdW": -0.03, "RPBE": 0.1, "range": "0.13 eV, of values near zero (0.02 eV without RPBE)", "signs": "too near zero to tell"}, "entrance": "PET-MAD pressed the molecule through the layer onto the slab and lifted it off in several ways, and DFT relaxed only the highest point of the lowest one or two, with the height of its centre held and springs that keep its bonds from stretching far, which can raise it. A point whose layer then moved by over 0.8 Å is passed over, so the easiest way in may be lower. It lay 3.7 Å from the slab, and at -0.15 eV against the free molecule in rev-vdW-DF2. So no clear barrier over the gas was seen, but the potential may hide one further in.", "rates": {"about": "By transition-state theory, at kT/h over the highest in free energy of the top and the two sides, with no tunnelling, diffusion or count of equivalent paths. Where two fragments meet, a constant is per site, and is to be multiplied by both coverages. The adsorbate's atoms vibrate harmonically on a rigid slab, with imaginary modes and those under 50 cm⁻¹ raised to that, which understates the entropy of what is loosely bound. They leave out the layer's own vibrations and the entropy of its arrangements.", "°C": [200, 300, 400], "forward": {"rev-vdW-DF2_zero_point_change_to_the_top_eV": 0.01, "rev-vdW-DF2_prefactor_over_the_top_at_300_°C_per_s": "8.3e+12", "log10_rate_constant_per_s": {"rev-vdW-DF2": [7.8, 8.7, 9.4], "r²SCAN+rVV10": [7.9, 8.8, 9.4], "optB88-vdW": [8.1, 9.0, 9.6], "RPBE": [8.6, 9.4, 9.9], "range": [0.8, 0.7, 0.5], "range_without_RPBE": [0.3, 0.3, 0.2]}}, "backward": {"rev-vdW-DF2_zero_point_change_to_the_top_eV": 0.01, "rev-vdW-DF2_prefactor_over_the_top_at_300_°C_per_s": "5.7e+13", "log10_rate_constant_per_s": {"rev-vdW-DF2": [-2.7, 0.3, 2.3], "r²SCAN+rVV10": [-4.8, -1.5, 0.8], "optB88-vdW": [0.1, 2.5, 4.3], "RPBE": [-1.5, 1.2, 3.1], "range": [4.9, 4.0, 3.5], "range_without_RPBE": [4.9, 4.0, 3.5]}}, "from_the_gas": {"about": "Of an ideal gas that is trapped at every collision, and then either leaves or takes this step, on 15 sites a nm². It assumes a free way to where the path begins, which may be a ready hole in the layer, so the real chance may be orders of magnitude lower.", "collisions_per_site_and_s_at_10_Pa": [8400.0, 7600.0, 7000.0], "log10_chance_per_collision_if_the_way_in_is_free": {"rev-vdW-DF2": [0.0, 0.0, 0.0], "r²SCAN+rVV10": [0.0, 0.0, 0.0], "optB88-vdW": [0.0, 0.0, 0.0], "RPBE": [-1.8, -2.6, -3.1], "range": [1.8, 2.6, 3.1], "range_without_RPBE": [0.0, 0.0, 0.0]}}}, "in_rev-vdW-DF2": {"apart": {"Si3H8*": "Si to 1 Mo; H to 1 Mo (×3); Si to 2 Mo and 2 Si", "SiH3SiH2*": "Si to 2 Mo and 1 Si; H to 1 Mo (×2); Si to 2 Mo and 2 Si", "SiH3*": "Si to 2 Mo and 2 Si; H to 1 Mo (×2)"}, "along_the_path": {"before": {"eV_against_the_top_on_the_structures_mesh": -0.15, "parting_Si1–Si5_Å": 2.86, "bonded": "Si to 2 Mo and 1 Si; H to 1 Mo (×2); Si to 2 Mo and 2 Si"}, "top": {"eV_against_the_top_on_the_structures_mesh": 0.0, "parting_Si1–Si5_Å": 3.26, "bonded": "Si to 2 Mo and 1 Si; H to 1 Mo (×2); Si to 2 Mo and 2 Si"}, "after": {"eV_against_the_top_on_the_structures_mesh": -0.69, "parting_Si1–Si5_Å": 4.88, "bonded": "Si to 2 Mo and 2 Si (×2); H to 1 Mo (×2)"}}, "at_the_top": {"bonds_to_the_slab_Å": {"Si1–Si(s)": [2.39], "Si1–Mo(s)": [2.68, 3.02], "H4–Mo(s)": [1.86], "Si5–Mo(s)": [2.59, 2.71], "Si5–Si(s)": [2.71, 2.82], "H7–Mo(s)": [1.83]}, "own_bonds_Å": {"Si1–H2": 1.5, "Si1–H3": 1.5, "Si1–H4": 1.63, "Si5–H6": 1.52, "Si5–H7": 1.67, "Si5–Si8": 2.4, "Si8–H9": 1.5, "Si8–H10": 1.5, "Si8–H11": 1.5}, "bader_charge_e": -0.35, "bader_charges_e": {"Si1": 1.68, "Si5": 0.94, "Si8": 1.93}, "work_function_eV": {"the_layer_alone": 5.27, "with_it": 5.09}, "wavenumbers_cm-1": "106i 57 94 136 153 183 202 239 280 338 398 456 481 489 549 593 599 656 694 836 902 906 962 1267 1364 1445 1509 2003 2061 2088 2120 2135 2144", "to_the_nearest_spectators_Å": ["Si5–C(l) 3.82", "Si8–O(l) 3.98", "Si1–C(l) 5.38"], "structure_Å": "Si1 0.00 0.00 1.83; H2 -0.54 0.86 2.93; H3 0.59 -1.14 2.61; H4 1.37 0.78 1.43; Si5 -2.36 2.26 1.74; H6 -3.50 1.99 2.69; H7 -3.04 3.72 1.31; Si8 -0.80 3.36 3.19; H9 0.64 3.25 2.78; H10 -0.94 2.82 4.58; H11 -1.18 4.80 3.17; Mo(s) -1.98 0.73 -0.32; Mo(s) 1.17 0.86 -0.42; Si(s) -0.42 -1.39 -0.07; Mo(s) -2.83 3.71 -0.50; Si(s) -4.41 1.47 -0.02; Si(s) -0.40 2.85 -0.05; C(l) -5.99 3.42 1.59; O(l) 1.92 6.22 2.73; C(l) 4.99 -1.98 1.61"}}, "doubts": ["Some of these results are doubtful; see the notes after them."], "notes_on_the_results": {"doubts": ["On PET-MAD 6 of 56 starts of Si3H8* broke up, so it may split where it reaches the slab, as most of those starts put it in a ready hole in the layer. Its state is only the lowest that stayed whole.", "On PET-MAD 9 of 48 starts of Si3H8* on the clean face broke up, so it may split as it lands. Its state is only the lowest that stayed whole."]}, "run_times": ["a search for a fragment's layers with the learned potential PET-MAD (112 atoms): 2,717 s on 16 vCPUs (AMD EPYC).", "anneals by molecular dynamics, and relaxations with a learned potential, and not DFT (80 atoms): 145 s on one shared H100.", "relaxations with a learned potential, and not DFT (80 atoms): 2 s on one shared H100.", "rev-vdW-DF2 relaxation of a slab in our DFT code, 5 runs (80 atoms): 59 to 158 s each on 16 vCPUs (AMD EPYC, Intel Xeon).", "rev-vdW-DF2 single point on a slab in our DFT code, with a search for lower electronic states, 4 runs (80 to 91 atoms): 67 to 616 s each on 16 vCPUs (AMD EPYC, Intel Xeon).", "a search for a fragment's poses with the learned potential PET-MAD (83 atoms): 602 s on 16 vCPUs (AMD EPYC).", "a search for a step's saddles with the learned potential PET-MAD, 2 runs (83 to 91 atoms): 1,119 to 1,388 s each on 16 vCPUs (AMD EPYC).", "a search for a fragment's poses among spectators with the learned potential PET-MAD (91 atoms): 697 s on 16 vCPUs (Intel Xeon).", "rev-vdW-DF2 search for a saddle and its ends in our DFT code, with the learned potential PET-MAD choosing the steps (91 atoms): 1,059 s on 16 vCPUs (Intel Xeon).", "r²SCAN+rVV10 single point on a slab in our DFT code, with a search for lower electronic states, 2 runs (80 to 91 atoms): 134 to 138 s each on 16 vCPUs (AMD EPYC).", "optB88-vdW single point on a slab in our DFT code, with a search for lower electronic states, 2 runs (80 to 91 atoms): 48 to 58 s each on 16 vCPUs (AMD EPYC).", "RPBE single point on a slab in our DFT code, with a search for lower electronic states, 2 runs (80 to 91 atoms): 45 to 67 s each on 16 vCPUs (AMD EPYC, Intel Xeon).", "rev-vdW-DF2 force constants of an adsorbate by finite differences in our DFT code, 2 runs (91 atoms): 1,094 to 1,103 s each on 16 vCPUs (Intel Xeon)."]}